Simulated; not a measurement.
{"formula": "YbAgGe", "space_group": "P-62m", "property": "relaxed structure and ground state", "method": {"name": "PBE", "program": "dft", "in_general": "The crystal is relaxed with density functional theory in a plane-wave PAW code, using PBE, a GGA functional, with spin. DFT starts from a learned potential's guess (PET-MAD or PET-OMat) where that lies near the starting structure, and from the starting structure too where the guess goes far. A few collinear magnetic orders are tried wherever a moment survives, and the relaxation keeps the starting symmetry unless such an order lowers it. All this is at 0 K, for perfectly ordered crystals, without zero-point energy, spin–orbit coupling, a Hubbard U or long-range dispersion forces."}, "notes": ["Yb's 4f electrons are in the valence. Functionals often place such levels poorly, and we haven't tested PBE on them."], "structure": {"cell": {"a": 7.172, "c": 4.273}, "sites": [["Yb", "3f", 0.421, 0, 0], ["Ag", "3g", 0.7534, 0, 0.5], ["Ge", "1a", 0, 0, 0], ["Ge", "2d", "1/3", "2/3", 0.5]], "relaxed_in": "PBE", "starting_structure": "a measured one from the Crystallography Open Database", "before_relaxation": {"space_group": "P-62m", "cell": {"a": 7.052, "c": 4.139}, "sites": [["Yb", "3f", 0.4184, 0, 0], ["Ag", "3g", 0.7499, 0, 0.5], ["Ge", "1a", 0, 0, 0], ["Ge", "2d", "1/3", "2/3", 0.5]]}}, "values": {"volume_Å3_per_atom": 21.15, "density_g_per_cm3": 9.25, "formation_energy_eV_per_atom": -0.5, "band_gap_eV": 0.0, "magnetic_order": "none"}, "measured": ["Measured at an unlisted temperature: a = 7.052 Å and c = 4.139 Å (Zeitschrift für Kristallographie 212, 58, 1997; COD 8103393). The relaxed volume is 6.8% larger. In the measured cell, the relaxed fractional coordinates put every atom within 0.03 Å of its measured place."], "notes_on_the_results": {"notes": ["Relaxed YbAgGe: space group P-62m, 9 atoms in the primitive cell, 21.15 Å³ per atom, 9.25 g/cm³", "Neighbours: Yb has 5 Ge (1 at 3.02 and 4 at 3.03 Å), 6 Ag (2 at 3.20 and 4 at 3.39 Å) and 4 Yb at 3.72 Å. Ag has 4 Ge (2 at 2.75 and 2 at 2.77 Å), 2 Ag at 3.06 Å and 6 Yb (2 at 3.20 and 4 at 3.39 Å). Ge1 has 6 Ag at 2.77 Å and 3 Yb at 3.02 Å. Ge2 has 3 Ag at 2.75 Å and 6 Yb at 3.03 Å.", "Formation energy: −0.500 eV per atom, from fcc Yb (space group Fm-3m), fcc Ag (space group Fm-3m) and Ge (space group Fd-3m).", "Magnetism: no moments. No lower state came from starting with parallel or opposed spins.", "Band gap (PBE): none, so it is a metal. The density of states at the Fermi level, averaged over about 0.1 eV, is 1.21 per eV per atom."]}, "run_times": {"this_calculation": ["PBE single point, 9 runs: from 9 s (9 atoms, 288 k-points, light settings) to 3.3 min (9 atoms, 200 k-points, spin-polarised, light settings) on 4 vCPUs, summing to 7.7 min.", "PBE single point, 3 runs (18 atoms, 144 k-points, spin-polarised, light settings): 49 s to 2.5 min each on 16 vCPUs, summing to 4.5 min.", "PBE relaxation (9 atoms, 225 k-points, 5 steps): 2.1 min on 4 vCPUs (Intel Xeon).", "PBE single point with band energies (9 atoms, 324 k-points, bands at 116 k-points): 86 s on 4 vCPUs (Intel Xeon).", "Together these used 1.9 vCPU-hours."]}}